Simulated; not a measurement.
{"formula": "Sr2Sb2O2Se3", "space_group": "C2/m", "property": "point defect", "of": {"defect": "Nd on Sr's site"}, "method": {"name": "r²SCAN supercell at one k-point, searched from several starting structures in PBEsol, corrected for its size, and set against HSE06's band edges, with the 4f electrons of Nd held in the core, as many as Nd³⁺ has", "program": "VASP 6.6.1, with our DFT code for the band edges and the permittivity, and pydefect 0.10.1 for the correction", "known_error": "This sort of defect wasn't checked systematically, but donors' levels deeper than 0.1 eV were 0.4 eV from measured ones on average, and anion vacancies' 0.6 eV; any level at which the 4f shell of Nd gains or loses an electron is missing, and so is any charge that needs one; formation energies were 0.5 eV off for Schottky and Frenkel pairs, nearly all in halides, and a like calculation of neutral oxygen vacancies was 0.8 eV off."}, "notes": ["O₂ is taken as no richer than at 1000 K and 1 bar, and all else is at 0 K.", "This Nd has its usual valence at a charge of +1, so at −1 the last electrons may be trapped on the host's atoms beside it. Only the nearest neighbours are listed, so longer bonds may be left out.", "The remaining notes are on the crystal's structure and ground state.", "A measured crystal that otherwise matches it is reported with a distortion to a lower symmetry, which the calculated one lacks."], "caution": "Some of these results are doubtful; see the notes after them.", "structure": {"cell": {"a": 13.393, "b": 4.036, "c": 9.559, "beta": 123.41}, "sites": [["Sr", "4i", 0.1022, 0, 0.3938], ["Sb", "4i", 0.3082, 0, 0.8553], ["O", "4i", 0.3137, 0, 0.6547], ["Se", "2a", 0, 0, 0], ["Se", "4i", 0.3686, 0, 0.2966]], "relaxed_in": "r²SCAN", "starting_structure": "a measured one from the Crystallography Open Database"}, "values": {"host_band_gap_eV": 1.16, "stable_charges": [1, -1], "transition_levels": [{"charges": "+1/-1", "above_valence_band_eV": 0.86, "below_conduction_band_eV": 0.3}], "formation_energy_with_fermi_level_at_valence_band_top_eV": {"+1": 0.17, "-1": 1.89}, "formation_energy_with_fermi_level_in_mid_gap_eV": 0.75, "growth_for_these_energies": {"favours_the_defect": "most", "chemical_potentials_from_elements_at_0_K_eV": {"Nd": -5.47, "Sr": -4.26}, "in_equilibrium_with": ["elemental Sb", "solid Sr₃Sb₄Se₉ (structure by analogy)", "solid Nd₂O₂Se from the Materials Project", "solid Nd₃Sb₅O₁₂ from the Materials Project"]}}, "ground_state": {"method": "r²SCAN", "program": "our DFT code", "energy_above_hull_meV_per_atom": 0, "magnetic_order": "none"}, "notes_on_the_results": {"notes": ["By its imaginary polar vibration the perfect crystal would distort at 0 K, and these numbers are for the undistorted form.", "Charges from +1 to −1 were calculated, in a supercell of 54 atoms whose images lie 10.1 Å apart. There, at one mean-value k-point, away from Γ, VASP relaxed eleven defect structures with PBEsol, and then, with r²SCAN, the best at each charge that the defect held. A relaxation stops, often at its first step in the second functional, once it is predicted to gain under 4 meV more in the first or 8 meV in the second, and that gain is counted. One that runs out of steps may have up to 50 meV left. The size correction (after Kumagai and Oba) uses a static permittivity taken as 9 to over 200 by axis. In our DFT code's perturbation theory with r²SCAN a polar vibration is imaginary, at 20i cm⁻¹, so the crystal has no static permittivity of its own, and that vibration is taken as real and very soft.", "Aligned by the mean electrostatic potential, HSE06's valence-band top lies 0.16 eV below r²SCAN's, and its conduction-band bottom 0.07 eV above r²SCAN's, whose gap is 0.93 eV with the supercell's settings. These values leave out spin–orbit coupling, which narrows the ground state's gap by 0.06 eV. Unless it is said below, a deep level stays put while those edges move, so its depth changes by that edge's shift.", "The level (+1/−1) takes more than one electron at once (negative U), and there the charge 0 lies 0.30 eV higher by a hydrogen-like estimate.", "At a charge of +1, it has 3 O at 2.34 to 2.41 Å and 5 Se at 3.17 to 3.36 Å, where Sr had 3 O at 2.48 to 2.54 Å and 5 Se at 3.22 to 3.42 Å. At a charge of −1, it has 3 O at 2.33 to 2.37 Å and 4 Se at 3.05 to 3.49 Å, where Sr had 3 O at 2.48 to 2.54 Å and 5 Se at 3.22 to 3.42 Å (of which 1 Se is now 3.71 Å away), and one Se atom has moved 0.8 Å off its site.", "The 4f electrons of Nd are held in the core, so any band edge, level or trapping that they would bring is left out. At a charge of −1 the extra electrons spread widely from each of the search's usual starting structures that settled in PBEsol, whose conduction band lies too low. So four distorted starting structures were relaxed again at a k-point where that band lies 0.60 eV higher. The lowest structure that kept those electrons localised was relaxed in r²SCAN at the usual k-point, and kept them there too.", "The remaining notes are on the crystal's structure and ground state.", "The crystal's relaxation began in space group P2_1/c with 18 atoms in the primitive cell, and ended within 0.03 Å of the higher symmetry of space group C2/m.", "Without spin–orbit coupling, a narrow gap in r²SCAN of a compound of Sb, Te, Hg or Tl can be too wide as well as too narrow."]}, "run_times": {"this_property": ["Our DFT code, r²SCAN single point (9 atoms, 48 k-points): 10 s on 4 vCPUs (Intel Xeon).", "Our DFT code, HSE06 single point with band energies (9 atoms, 81 k-points, bands at 6 k-points): 98 s on 16 vCPUs (AMD EPYC).", "Our DFT code, r²SCAN single point with band energies (9 atoms, 108 k-points, bands at 4 k-points): 15 s on 4 vCPUs (Intel Xeon).", "Our DFT code, r²SCAN DFPT Γ-point phonons, permittivity and Born charges with their ground state (9 atoms, 108 k-points, 375-point k-mesh for the density and further k-points of its own for the field's response): 1.9 min on 16 vCPUs (AMD EPYC).", "Our DFT code, r²SCAN DFPT Γ-point phonons with their ground state (9 atoms, 432 k-points): 68 s on 16 vCPUs (AMD EPYC).", "pydefect, finite-size charge corrections, 11 runs: 2 to 5 s each on 4 vCPUs, summing to 41 s.", "Its runs, timed or not, include those on the perfect crystal, and any on an element, but not those behind its hull of competing phases."]}}